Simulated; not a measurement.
{"formula": "CsAgRu2O8", "space_group": "R-3", "property": "Mössbauer parameters", "of": {"nucleus": "99Ru"}, "method": {"name": "r²SCAN", "program": "dft", "known_error": "In our tests its isomer shifts missed 11 measured ones by 0.06 mm/s on average, of a range of 1.9."}, "notes": ["The parameters are for atoms at rest. Velocities are for the γ ray of 89.4 keV. The coupling is eQVzz, for the excited level's tabulated quadrupole moment Q of +231 mb (Stone, IAEA, INDC(NDS)-0833, 2021).", "The hyperfine field rests on the calculated magnetic order, leaves out its orbital and dipolar parts, which can be as large, and isn't given as a value. In our tests on two oxides, with parallel spins, it was 0.9 and 2.9 times the measured one.", "The isomer shift is against Ru metal, from the density at the nucleus by a straight line that is fitted to the measured shifts of 11 sites. Four of those are complex ions, which we calculated in salts of our own choice. We haven't compared this nucleus's calculated couplings with measured ones.", "The gradients are those of the magnetic state, whose order, uneven filling of the orbitals or slight distortion can give a site a gradient or an asymmetry that the structure's symmetry forbids.", "The gradient at Ru depends on how its open d shell is filled, which spin–orbit coupling, left out here, can change. In our tests on four salts of Fe with nearly degenerate d orbitals, the splittings were mostly 1.6 to 3 times too large.", "The remaining notes are on the crystal's structure and ground state.", "Without a U, r²SCAN can turn an insulating oxide or halide with moments into a metal.", "r²SCAN can give a metal moments that are too large, or that the real one lacks, and can choose the wrong order."], "caution": "The crystal's structure or ground state is in some doubt; see the notes after the results.", "values": {"sites": {"Ru": {"isomer_shift_mm_per_s": 0.66, "quadrupole_coupling_mm_per_s": 0.31, "Vzz_1e21_V_per_m2": 4.02, "asymmetry": 0, "Vzz_axis": "along c (towards a neighbouring O)", "contact_hyperfine_field_T": null}}}, "structure": {"cell": {"a": 5.435, "c": 24.863}, "sites": [["Cs", "3a", 0, 0, 0], ["Ag", "3b", 0, 0, 0.5], ["Ru", "6c", 0, 0, 0.2409], ["O", "6c", 0, 0, 0.3104], ["O", "18f", -0.0009, 0.3028, 0.2187]], "relaxed_in": "r²SCAN", "starting_structure": "a calculated one from the Alexandria database"}, "ground_state": {"method": "r²SCAN", "program": "dft", "energy_above_hull_meV_per_atom": 32, "magnetic_order": "ferromagnetic", "kind_of_order_is_decided_in_this_method": false}, "notes_on_the_results": {"notes": ["At Ru the calculation gives a contact hyperfine field of −18.0 T, counted as positive along the crystal's net spin moment.", "By Löwdin's projections, Ru's d orbitals hold 5.91 electrons, and dxy + dx²−y² − (dxz + dyz)/2 − dz² is +0.06, with z along the axis of Vzz. These counts move charge from anions to cations, so they compare only between sites with like neighbours, and to about 0.03 electron. A positive imbalance makes Vzz more positive, but uneven p orbitals, which aren't counted, often outweigh it.", "The remaining notes are on the crystal's structure and ground state.", "The magnetic order is undecided, since the lowest states are too close to rank with confidence.", "The Ru ions lie on a symmetry axis and, by a rough count from the net moment, may have their d level partly filled. Uniform strains that split it led to no clearly lower state, but no run started from a Jahn–Teller distortion that alternates from ion to ion. So r²SCAN could have missed a gap that needs such a distortion, or an order of the orbitals or charges.", "The ground state leaves out spin–orbit coupling, which is strong on Ru, and can change or remove the moments, and with them the order and any gap."]}, "run_times": {"this_property": ["r²SCAN single point with electric field gradients, 2 runs (12 atoms, spin-polarised): 29 s (500 k-points) and 33 s (864 k-points) on 16 vCPUs (Intel Xeon).", "r²SCAN single point (12 atoms, 500 k-points, spin-polarised): 31 s on 16 vCPUs (Intel Xeon).", "Together these used 25 vCPU-minutes."]}}